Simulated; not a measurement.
{"formula": "SrMgPd2Ga2", "space_group": "P-3m1", "property": "optical response and colour of a metal", "method": {"name": "r²SCAN", "program": "dft", "known_error": "In our tests on 21 metals, its reflectance near 633 nm missed the measured one by 4 percentage points in the median, but by 19 to 28 in copper, TiN and AuAl₂, and in an earlier test by 38 in VN."}, "notes": ["The spectrum is that of independent particles, without local fields or spin–orbit coupling. The free electrons' damping isn't calculated, but taken as 0.1 eV. The transitions between bands are smeared by 0.1 eV, and their lifetimes, which would smooth peaks and dips, are left out.", "A reflectance is a flat surface's at normal incidence, and the colour is that of its mirror reflection in daylight. They and ε are means over polarisations. The film is free-standing and has that mean ε, and the sunlight is AM1.5G. The sphere is far smaller than the wavelength, and a value for a range is a mean over photon energy.", "The lowest plasmon is taken as the first energy at which ε₁ rises through zero with an ε₂ under 2, or under 5 if that zero is sharp. The strongest peak of energy loss can lie far higher. Over 8 eV ε₁ often grazes zero, so the plasmon can be many eV wide, and another zero could have counted. Its energy hasn't been tested against measurement."], "structure": {"cell": {"a": 4.396, "c": 7.331}, "sites": [["Sr", "1a", 0, 0, 0], ["Mg", "1b", 0, 0, 0.5], ["Pd", "2d", "1/3", "2/3", 0.3346], ["Ga", "2d", "1/3", "2/3", 0.696]], "relaxed_in": "r²SCAN", "starting_structure": "a calculated one from the Alexandria database"}, "values": {"unscreened_plasma_energy_of_free_electrons_eV": 5.57, "least_unscreened_plasma_energy_over_polarisations_eV": 2.97, "polarisation_of_plasmon_and_onset": "across c", "lowest_plasmon_eV": 12.74, "interband_onset_eV": null, "reflectance_percent": {"450 nm": 42, "550 nm": 76, "633 nm": 78, "650 nm": 77}, "permittivity_at_633_nm": {"ε1": -6.1, "ε2": 15}, "interband_ε2": {"0.5 eV": 27, "0.75 eV": 30, "1 eV": 28, "1.25 eV": 15, "1.5 eV": 12, "2 eV": 15, "3 eV": 5.6, "5 eV": 4.9}, "plasmonic_quality_−ε1/ε2_at_633_nm": 0.4, "colour_CIELAB": {"L*": 89, "a*": -6, "b*": 27, "C*": 28}, "sunlight_absorbed_by_an_opaque_piece_percent": 31, "daylight_through_a_10_nm_film_percent": 37, "width_of_hyperbolic_range_eV": 0.36, "absorption_of_a_small_sphere_in_water_um2_per_um3": {"400 to 700 nm": 34, "700 to 1350 nm": 2.7}, "mean_interband_ε2_from_800_to_2500_nm": 23}, "ground_state": {"method": "r²SCAN", "program": "dft", "energy_above_hull_meV_per_atom": 6, "magnetic_order": "none"}, "notes_on_the_results": {"notes": ["The free electrons' plasma energy is 5.57 eV (6.5 across c and 3.0 along c). The plasmon is given for light polarised across c, where the crystal conducts best. That polarisation's ε₁ first rises through zero at 2.86 eV, but with an ε₂ of 4.1 that is too damped to count as a plasmon. With such a loss a zero counts only if its width is under a fifth of its energy, and this one's width is 1.04 eV. The lowest zero that is sharp, or has little loss, is the plasmon at 12.74 eV.", "Up to 8 eV, the mean ε₂ of the transitions between bands has a local peak of 6.7 at 3.6 eV. For light polarised across c, the ε₂ of the transitions between bands is already over 1 at 0.3 eV, the lowest energy that is looked at, so no onset is given. A clear window, in which it stays under 1 just above the plasmon, is looked for only where the plasmon lies under 5 eV.", "At 633 nm, by axis, ε is −13 + 4.1i across c and 8.1 + 38i along c. Depending on the polarisation, it reflects 86% across c and 61% along c, a contrast of 25 points.", "Between 0.5 and 5 eV, a small sphere of it in water absorbs with its most prominent peak at 2.49 eV, where its cross-section for each volume is 84 μm² per μm³ and ε is −3.6 + 2.3i for the polarisation that absorbs most. The sphere's plasmon needs ε₁ near −3.5 and a small ε₂.", "From 1.21 eV to 1.57 eV the crystal is hyperbolic: ε₁ is negative for one polarisation and positive for another, and in both larger in size than ε₂. The loss matters least at 1.48 eV, where ε is −27 + 11i across c and 19 + 16i along c. Its lower end is set by the positive ε₁, and just beyond it ε is 13 + 14i along c. Its upper end is set by the positive ε₁, and just beyond it ε is 20 + 21i along c."]}, "run_times": {"this_property": ["r²SCAN single point with independent-particle optics (6 atoms, 576 k-points, 51 empty bands): 21 min on 4 vCPUs (AMD EPYC)."]}}